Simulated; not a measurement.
{"material": "amorphous Si₆₀Y₂₃Zr₁₇ oxynitride with 29% N", "family": "silicate glasses and oxynitrides", "design": {"base": "Si", "second": "Y", "second_percent": 23, "third": "Zr", "third_percent": 17, "fourth": null, "fourth_percent": 0, "nitrogen": 29}, "nominal_atomic_percent": {"N": 18.04, "O": 44.17, "Si": 22.67, "Y": 8.69, "Zr": 6.42}, "method": "One cell of this glass, which learned potentials quenched from the melt and DFT then relaxed. One cell's values scatter about the glass's. Springs kept the hot anions from pairing. So fast a quench leaves more disorder than a real glass has, and the composition may really crystallise or unmix. VASP then calculated the cells in r²SCAN+rVV10 at one k-point, without spin. A cell counts as relaxed if no force is over 0.15 eV/Å. A learned potential proposes how the ions follow a strain or a field, and directions in which it slides are pinned. That can leave one cell's modulus a fifth too high. The moduli are Voigt's averages, an upper bound. Neighbours are counted within 1.32 times the cation's usual distance to its three nearest anions, and their means are over the cations. The mean bond length averages each kind of bond's median. The formation energy is from the elements' crystals and molecules, whose runs had their own cutoff and k-meshes, with no correction. The electrons' responses are plain r²SCAN's. The spectrum is of independent electrons on a finer mesh, with the empty bands raised by HSE06's shift. Tauc's line is fitted where α is 30,000 to 200,000 per cm, and no gap is given where it ends well below the cells' lowest transitions. The index is at 633 nm, from ε∞ in a finite field, with that spectrum's dispersion.", "check_against_measurements": {"summary": "Against measurements on dense films and bulk glasses of oxides and oxynitrides, this method's mean error, and its root-mean-square error in a change, were: density 1% low and 5% (45 cases); Young's modulus 18% low and 21% (29 cases); index 1% high and 3% (34 cases); dielectric constant κ 3% low and 37% (76 cases); Tauc gap 13% low and 23% (31 cases, and 1 with no value). Over amorphous materials of all sorts, they were 1% high and 2% for 50 bond lengths, and 1% high and 13% for 53 coordination numbers. No formation energy or thermal conductivity was compared.", "properties": {"density": {"bar": "met", "least_change_taken_as_resolved": "12%"}, "Young's modulus": {"bar": "missed, with an error in a change of 21% (23% among films), against a bar of 11% and 64% for predicting no change", "least_change_taken_as_resolved": "26%"}, "refractive index": {"bar": "missed, with an error in a change of 4.1% among films, against a bar of 3.5% and 19% for predicting no change", "least_change_taken_as_resolved": "7%"}, "dielectric constant κ": {"bar": "missed, with an error in a change of 37% (45% among films), against a bar of 15% and 90% for predicting no change", "least_change_taken_as_resolved": "57%"}, "Tauc gap": {"bar": "missed, with an error in a change of 23%, against a bar of 9% and 39% for predicting no change", "least_change_taken_as_resolved": "26%"}, "mean bond length": {"bar": "missed, with an error in a change of 2.7% among films, against a bar of 2% and 22% for predicting no change", "least_change_taken_as_resolved": "4%"}, "mean coordination number": {"bar": "missed, with an error in a change of 13% (15% among films), against a bar of 10% and 69% for predicting no change", "least_change_taken_as_resolved": "17%"}}}, "atoms_in_the_cell": {"N": 19, "O": 45, "Si": 23, "Y": 9, "Zr": 7}, "density_g_per_cm3": 3.812, "youngs_modulus_gpa": 115.773, "mean_coordination": 5.026, "mean_bond_length_angstrom": 1.994, "formation_energy_ev_per_atom": -2.671, "static_dielectric_constant": 11.516, "refractive_index": 1.912, "tauc_gap_ev": 3.938, "bulk_modulus_gpa": 90.845, "shear_modulus_gpa": 44.957, "electronic_dielectric_constant": 3.539, "hse06_gap_between_levels_at_gamma_ev": 3.619, "failures": [], "structure_from_the_learned_potential": {"cubic_cell_side_angstrom": 11.042, "positions_angstrom": {"N": [[7.182, 9.223, 10.544], [10.822, 1.963, 9.26], [4.627, 3.615, 2.786], [8.612, 3.486, 1.615], [8.21, 3.122, 9.659], [7.899, 1.711, 4.858], [6.859, 4.786, 3.111], [4.088, 3.969, 7.249], [7.968, 6.936, 8.74], [9.052, 0.648, 10.572], [8.87, 1.217, 7.595], [1.869, 5.625, 9.264], [10.348, 2.975, 5.442], [5.882, 10.196, 4.497], [5.01, 1.0, 2.545], [9.079, 8.545, 4.045], [8.059, 4.044, 6.603], [7.307, 5.061, 0.234], [5.483, 7.113, 10.174]], "O": [[9.55, 9.28, 0.631], [4.876, 6.575, 2.355], [8.845, 6.434, 1.988], [0.2, 7.549, 9.129], [9.39, 9.732, 8.982], [0.049, 4.164, 2.336], [10.085, 0.224, 4.944], [2.313, 2.618, 5.562], [0.708, 6.852, 0.637], [5.027, 2.376, 5.26], [1.907, 5.307, 6.211], [1.64, 8.019, 6.47], [6.432, 2.207, 7.353], [2.892, 2.527, 9.77], [4.628, 4.629, 10.666], [1.094, 7.858, 3.818], [7.54, 10.749, 2.589], [3.906, 8.518, 3.84], [1.98, 0.429, 8.341], [2.141, 2.524, 2.668], [3.179, 10.962, 4.618], [2.053, 5.351, 3.121], [8.211, 9.849, 6.608], [2.091, 4.05, 0.658], [3.266, 8.855, 8.892], [5.815, 8.883, 8.315], [4.733, 5.612, 4.739], [4.099, 9.186, 6.341], [5.64, 9.186, 1.992], [1.441, 3.368, 7.804], [4.34, 6.835, 7.403], [10.116, 7.623, 6.291], [10.031, 1.732, 2.973], [4.068, 0.408, 10.246], [9.604, 5.675, 4.745], [3.394, 8.489, 1.11], [7.444, 6.974, 5.622], [10.232, 5.096, 7.254], [0.741, 10.808, 10.797], [10.896, 10.383, 7.205], [4.166, 1.288, 7.67], [10.51, 5.09, 10.037], [11.03, 2.253, 0.679], [6.206, 4.955, 8.78], [6.392, 2.494, 0.768]], "Si": [[9.077, 1.785, 9.225], [10.764, 0.963, 10.706], [9.278, 10.526, 7.565], [4.917, 2.471, 6.885], [5.916, 10.66, 2.843], [5.197, 5.171, 3.233], [4.289, 9.814, 4.886], [4.349, 8.45, 7.746], [7.635, 3.343, 0.147], [0.572, 6.349, 10.201], [2.475, 3.825, 6.622], [1.734, 4.036, 2.242], [10.164, 2.896, 1.901], [8.716, 9.977, 10.476], [4.355, 8.115, 2.292], [9.621, 1.755, 4.542], [3.282, 1.103, 9.012], [7.934, 5.12, 1.862], [6.814, 7.979, 9.375], [8.944, 7.23, 5.175], [9.578, 4.417, 5.877], [7.827, 2.31, 6.541], [5.993, 5.532, 10.349]], "Y": [[4.704, 9.365, 10.649], [4.125, 2.624, 0.685], [8.028, 8.535, 1.816], [0.003, 6.539, 2.596], [0.159, 9.22, 5.151], [1.098, 9.616, 9.058], [6.163, 5.565, 6.49], [0.445, 1.578, 7.02], [2.744, 6.765, 4.78]], "Zr": [[1.087, 3.577, 9.868], [8.601, 5.109, 8.75], [3.541, 1.861, 3.969], [3.864, 5.396, 8.869], [0.624, 6.6, 7.342], [7.992, 10.32, 4.706], [6.537, 2.612, 2.953]]}}, "structure_relaxed_by_dft": {"cubic_cell_side_angstrom": 11.018, "positions_angstrom": {"N": [[7.179, 9.429, 10.422], [10.783, 2.027, 9.222], [4.557, 3.552, 2.817], [8.592, 3.488, 1.59], [8.128, 3.134, 9.604], [7.879, 1.715, 4.835], [6.795, 4.738, 3.09], [4.098, 3.854, 7.071], [8.042, 6.97, 8.828], [9.053, 0.725, 10.572], [8.857, 1.226, 7.568], [1.863, 5.58, 9.278], [10.308, 2.995, 5.419], [5.859, 10.112, 4.462], [4.947, 0.939, 2.495], [9.023, 8.518, 4.034], [8.022, 4.058, 6.598], [7.266, 5.033, 0.23], [5.703, 7.281, 10.497]], "O": [[9.524, 9.278, 0.618], [4.78, 6.497, 2.305], [8.792, 6.419, 1.992], [0.262, 7.563, 9.137], [9.48, 9.791, 8.977], [0.049, 4.168, 2.36], [10.072, 0.236, 4.922], [2.266, 2.52, 5.525], [0.709, 6.804, 0.692], [5.049, 2.212, 5.144], [1.88, 5.271, 6.142], [1.638, 8.019, 6.48], [6.417, 2.194, 7.301], [3.096, 2.779, 9.579], [4.596, 4.705, 10.766], [1.09, 7.827, 3.827], [7.501, 10.716, 2.576], [3.868, 8.485, 3.716], [1.959, 0.573, 8.387], [2.065, 2.47, 2.711], [3.154, 10.829, 4.701], [2.075, 5.323, 3.136], [8.232, 9.822, 6.584], [2.106, 3.955, 0.68], [3.282, 8.924, 8.841], [5.8, 8.681, 8.28], [4.721, 5.622, 4.73], [4.156, 8.822, 6.221], [5.623, 9.131, 1.942], [1.461, 3.387, 7.763], [4.191, 6.651, 7.577], [10.112, 7.62, 6.285], [10.004, 1.733, 2.95], [4.02, 0.566, 10.265], [9.57, 5.684, 4.738], [3.372, 8.505, 1.001], [7.432, 6.951, 5.697], [10.216, 5.098, 7.253], [0.78, 10.866, 10.771], [10.923, 10.394, 7.16], [4.205, 1.188, 7.604], [10.498, 5.095, 10.038], [0.004, 2.307, 0.668], [6.052, 5.091, 8.821], [6.366, 2.462, 0.788]], "Si": [[9.045, 1.82, 9.194], [10.757, 1.023, 10.671], [9.298, 10.526, 7.533], [4.92, 2.362, 6.758], [5.873, 10.591, 2.811], [5.129, 5.126, 3.219], [4.287, 9.672, 4.856], [4.307, 8.28, 7.752], [7.587, 3.326, 0.138], [0.612, 6.361, 10.209], [2.451, 3.784, 6.518], [1.737, 4.007, 2.271], [10.136, 2.914, 1.893], [8.738, 10.05, 10.448], [4.317, 8.053, 2.177], [9.597, 1.765, 4.518], [3.315, 1.219, 8.956], [7.885, 5.099, 1.855], [6.873, 8.026, 9.443], [8.915, 7.23, 5.196], [9.544, 4.431, 5.875], [7.823, 2.321, 6.512], [5.932, 5.648, 10.43]], "Y": [[4.716, 9.453, 10.597], [4.117, 2.586, 0.693], [7.962, 8.501, 1.722], [10.99, 6.506, 2.641], [0.181, 9.213, 5.129], [1.113, 9.652, 9.02], [6.093, 5.569, 6.511], [0.447, 1.604, 6.972], [2.755, 6.785, 4.786]], "Zr": [[1.064, 3.606, 9.856], [8.614, 5.135, 8.793], [3.48, 1.73, 3.926], [3.818, 4.974, 8.873], [0.648, 6.585, 7.346], [7.973, 10.273, 4.673], [6.475, 2.573, 2.985]]}}, "run_times": ["melt and quench on the learned potential PET-MAD-S 1.6 (with VASP's single points, to correct its pressure), 6 runs (98 to 103 atoms): 4,229 to 4,882 s each on 4 vCPUs (AMD EPYC).", "r²SCAN+rVV10 relaxation in VASP, 6 runs (98 to 103 atoms): 318 to 752 s each on 16 vCPUs (AMD EPYC, Intel Xeon).", "r²SCAN response to a field in VASP, 4 runs (98 to 103 atoms): 1,193 to 1,836 s each on 16 vCPUs (AMD EPYC).", "r²SCAN+rVV10 force constants in VASP, 4 runs (98 to 103 atoms): 366 to 775 s each on 16 vCPUs (AMD EPYC, Intel Xeon).", "r²SCAN+rVV10 elastic constants in VASP, 6 runs (98 to 103 atoms): 511 to 895 s each on 16 vCPUs (AMD EPYC, Intel Xeon).", "HSE06 levels in VASP, 4 runs (98 to 103 atoms): 114 to 324 s each on 16 vCPUs (AMD EPYC, Intel Xeon).", "r²SCAN optical spectrum in VASP, 4 runs (98 to 103 atoms): 349 to 440 s each on 16 vCPUs (AMD EPYC, Intel Xeon)."]}